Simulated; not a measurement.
{"formula": "CaMg2Pd", "space_group": "Cmcm", "property": "electric field gradients and quadrupole couplings", "method": {"name": "r²SCAN", "program": "our DFT code", "known_error": "In our tests on 74 crystals, 83 quadrupole couplings of various elements lay typically 10% from the measured ones, and within 25% four times in five, though small ones can be far off."}, "notes": ["The gradients are for atoms at rest. Vzz is the tensor's principal value of largest size. A coupling is the size of eQVzz/h, for the isotope's tabulated quadrupole moment Q (Stone, IAEA, INDC(NDS)-0833, 2021).", "The gradient at Pd is what is left of large parts that cancel. In our repeats of gradients over 0.3 × 10²¹ V/m² that passed our other checks, our DFT code's and VASP's sizes differed by over a quarter at 3 of 36 sites of Pd and 12 of 55 of Pt."], "caution": "Some of these results are doubtful; see the notes after them.", "values": {"sites": {"Ca": {"Vzz_1e21_V_per_m2": 2.43, "asymmetry": 0.68, "isotope": "43Ca", "quadrupole_coupling_size_MHz": 2.4, "highest_NQR_line_MHz": 0.489}, "Mg": {"Vzz_1e21_V_per_m2": 0.85, "asymmetry": 0.97, "isotope": "25Mg", "quadrupole_coupling_size_MHz": 4.11, "highest_NQR_line_MHz": 1.09}, "Pd": {"Vzz_1e21_V_per_m2": -3.0, "asymmetry": 0.76, "isotope": "105Pd", "quadrupole_coupling_size_MHz": 47.9, "highest_NQR_line_MHz": 13.2}}}, "structure": {"cell": {"a": 4.258, "b": 10.631, "c": 8.154}, "sites": [["Ca", "4c", 0, 0.0572, 0.25], ["Mg", "8f", 0, 0.3434, 0.0579], ["Pd", "4c", 0, 0.7701, 0.25]], "relaxed_in": "r²SCAN", "starting_structure": "a calculated one, made by putting other elements into a structure from the Materials Project or the Crystallography Open Database and relaxing it with the learned potential PET-OMat"}, "ground_state": {"method": "r²SCAN", "program": "our DFT code", "energy_above_hull_meV_per_atom": 0, "magnetic_order": "none"}, "notes_on_the_results": {"notes": ["At Ca and Pd, a coarser mesh of k-points may change the gradient by up to a quarter, or by 0.04 × 10²¹ V/m² where it is small.", "Where the asymmetry is near 1, Vzz's sign and axis say little."]}, "run_times": {"this_property": ["Our DFT code, r²SCAN single point with electric field gradients, 2 runs (8 atoms): 13 s (1,024 k-points) and 15 s (2,160 k-points) on 16 vCPUs (AMD EPYC)."]}}